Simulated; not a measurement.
{"material": "AlN with Y on 8.33% of the cation sites, stress-free", "wanted": "its permittivity, stiffness and piezoelectric constants", "series": ["AlN with 4 X on cation sites, in a cell of 48 formula units, stress-free: the element X changes", "AlN with n Y on cation sites, in a cell of 48 formula units, stress-free: the number n changes", "Wurtzites with 4 Y on cation sites, in a cell of 48 formula units, stress-free: the host changes", "AlN with 4 Y on cation sites, in a cell of 48 formula units, stress-free: the dopants' arrangement changes"], "method": "Plane-wave PAW DFT in our DFT code, at 0 K, in a neutral periodic cell of 48 formula units, Al44Y4N48, with a smooth cutoff centred at 570 eV (510 in HSE06). Structures were searched with the learned potential PET-MAD, and relaxed on the forces of r²SCAN+rVV10. The cations are in one fixed quasi-random arrangement. The cell's a and c are relaxed, and it keeps its hexagonal shape. Values in r²SCAN, PBEsol, LDA and HSE06 are each relaxed again in that functional, on its own lattice. Gaps are between the last filled and the first empty level on four k-points that include Γ, after a search for lower electronic states. Optical permittivities and Born charges are by perturbation theory, on k-points that our DFT code refines. The ions' harmonic response, the stiffness and the Berry phases are by finite differences on the k-point (¼, ¼, ¼), and in HSE06 on those four points.", "definitions": "Permittivities are relative and at fixed strain, stiffnesses are at fixed field, and piezoelectric constants are the proper ones. All are those of one domain, with no part from moving walls, hopping defects or a change of phase. Axis 3 is c, from a cation to the anion that it bonds along c, and the tensors are averaged about it. d33f = e33/C33 and e31f = e31 − e33·C13/C33 are a clamped film's, kt² = e33²/(e33² + ε₀·ε33·C33), and the sound speed is the longitudinal one at open circuit. The effective polar frequency is that at which one vibration with all the Born charges' strength would give the ions' part of the permittivity. The shifts are means along axis 3, for a field or a strain along it, and linearity is tested only there. Coordinations are Hoppe's effective ones.", "known_errors": ["Mean errors of r²SCAN+rVV10 against measurements at room temperature, with marks that were set beforehand: undoped wurtzites' stiffness, 5% on 15 values (mark 10%); undoped wurtzites' piezoelectric constants, 17% on 6 values (mark 20%); undoped wurtzites' static permittivity, 8% on 5 values (mark 15%); AlScN's stiffness, 5% on 14 values (mark 10%) and 8% on 6 changes with doping (mark 50%); AlScN's piezoelectric constants e, 10% on 11 values (mark 20%) and 22% on 2 changes with doping (mark 50%); AlScN's piezoelectric constants d, 13% on 7 values (mark 30%); d33 in wurtzite alloys other than AlScN, 57% on 4 values (mark 30%), which misses; their gain in d33, 37% on 6 changes with doping (mark 50%); AlN alloys' coupling, 36% on 7 values (mark 30%) and 65% on 2 changes with doping (mark 50%), which misses; AlN alloys' sound speed, 6% on 5 values (mark 7%) and 20% on 3 changes with doping (mark 50%); AlN alloys' static permittivity, 19% on 8 values (mark 20%); wurtzites' optical permittivity, 12% on 11 values (mark 10%) and 37% on 5 changes with doping (mark 50%), which misses.", "For AlN and its alloys alone, the sizes were off by these amounts: static permittivity −35 to +15% (9 values); constants e −13 to +24% (14 values); constants d −22 to +28% (9 values); coupling −4 to +94% (7 values); stiffness −16 to +14% (19 values); optical permittivity −6 to −3% (3 values).", "Most alloys' measured values are films' or resonators', and laboratories differ by up to about half, so that error may not all be the method's. Strained films, GaN's piezoelectric constants and hosts other than AlN, GaN and ZnO weren't checked against measurements.", "Against denser k-meshes, in three alloys, the semilocal permittivities, stiffnesses and e33 moved by 0.2% at most, and the shears' e by under 2%.", "In 8 polar cells VASP, along our DFT code's patterns of shifts, differed on average by 12.6% in the ions' part of ε33, 1.2% in e33 and 0.3% in C33.", "In 12 nitride alloys, the standard deviation between two or three quasi-random arrangements was 0 to 8% in e33, 1 to 12% in d33f and 0 to 5% in ε33."], "phases": {"wurtzite": {"static_permittivity_33": {"r²SCAN+rVV10": 10.26, "r²SCAN": 10.29, "PBEsol": 10.96, "LDA": 10.69, "HSE06": 10.24}, "static_permittivity_11": {"r²SCAN+rVV10": 8.45, "r²SCAN": 8.48, "PBEsol": 8.97, "LDA": 8.77, "HSE06": 8.37}, "optical_permittivity_33": {"r²SCAN+rVV10": 4.63, "r²SCAN": 4.61, "PBEsol": 5.05, "LDA": 4.95, "HSE06": 4.51}, "optical_permittivity_11": {"r²SCAN+rVV10": 4.46, "r²SCAN": 4.44, "PBEsol": 4.85, "LDA": 4.76, "HSE06": 4.35}, "e33_C_per_m2": {"r²SCAN+rVV10": 1.71, "r²SCAN": 1.66, "PBEsol": 1.8, "LDA": 1.87, "HSE06": 1.74}, "e31_C_per_m2": {"r²SCAN+rVV10": -0.66, "r²SCAN": -0.64, "PBEsol": -0.7, "LDA": -0.73, "HSE06": -0.67}, "e15_C_per_m2": {"r²SCAN+rVV10": -0.34, "r²SCAN": -0.33, "PBEsol": -0.36, "LDA": -0.38, "HSE06": -0.34}, "d33_pm_per_V": {"r²SCAN+rVV10": 7.3, "r²SCAN": 7.1, "PBEsol": 8.7, "LDA": 8.7, "HSE06": 7.6}, "d31_pm_per_V": {"r²SCAN+rVV10": -3.0, "r²SCAN": -2.9, "PBEsol": -3.6, "LDA": -3.6, "HSE06": -3.1}, "d15_pm_per_V": {"r²SCAN+rVV10": -3.2, "r²SCAN": -3.0, "PBEsol": -3.6, "LDA": -3.7, "HSE06": -3.1}, "d33f_pm_per_V": {"r²SCAN+rVV10": 5.2, "r²SCAN": 5.05, "PBEsol": 5.99, "LDA": 5.94, "HSE06": 5.35}, "e31f_C_per_m2": {"r²SCAN+rVV10": -1.27, "r²SCAN": -1.21, "PBEsol": -1.39, "LDA": -1.45, "HSE06": -1.29}, "thickness_coupling_kt2_percent": {"r²SCAN+rVV10": 8.9, "r²SCAN": 8.4, "PBEsol": 10.0, "LDA": 10.5, "HSE06": 9.3}, "C33_GPa": {"r²SCAN+rVV10": 329, "r²SCAN": 328, "PBEsol": 301, "LDA": 315, "HSE06": 325}, "C11_GPa": {"r²SCAN+rVV10": 358, "r²SCAN": 357, "PBEsol": 334, "LDA": 349, "HSE06": 358}, "C12_GPa": {"r²SCAN+rVV10": 142, "r²SCAN": 139, "PBEsol": 138, "LDA": 146, "HSE06": 142}, "C13_GPa": {"r²SCAN+rVV10": 116, "r²SCAN": 113, "PBEsol": 115, "LDA": 121, "HSE06": 117}, "C44_GPa": {"r²SCAN+rVV10": 109, "r²SCAN": 110, "PBEsol": 100, "LDA": 104, "HSE06": 110}, "sound_speed_along_c_km_per_s": {"r²SCAN+rVV10": 10.13, "r²SCAN": 10.11, "PBEsol": 9.78, "LDA": 9.91, "HSE06": 10.09}, "gap_eV": {"r²SCAN+rVV10": 4.18, "r²SCAN": 4.2, "PBEsol": 3.5, "LDA": 3.72, "HSE06": 4.97}, "lattice_constants_A": {"r²SCAN+rVV10": [3.166, 5.02], "r²SCAN": [3.17, 5.028], "PBEsol": [3.174, 5.025], "LDA": [3.149, 4.984], "HSE06": [3.168, 5.014]}, "what_explains_them_in_r²SCAN+rVV10": {"c_over_a": 1.586, "mean_u": 0.3845, "least_and_most_buckling_of_a_column_A": [0.41, 0.64], "volume_per_cation_site_A3": 21.79, "density_g_per_cm3": 3.516, "by_element": {"Al": {"coordination": 4.0, "bond_A": 1.899, "bader_charge_e": 2.5, "born_charge_11_33_e": [2.55, 2.7], "shift_against_N_pm_per_MV_per_cm": 0.23, "shift_against_N_pm_per_percent_of_strain": 0.9}, "Y": {"coordination": 4.1, "bond_A": 2.191, "bader_charge_e": 1.97, "born_charge_11_33_e": [3.2, 3.35], "shift_against_N_pm_per_MV_per_cm": 0.4, "shift_against_N_pm_per_percent_of_strain": 2.7}, "N": {"coordination": 3.8, "bond_A": 1.906, "bader_charge_e": -2.45, "born_charge_11_33_e": [-2.61, -2.76]}}, "largest_shear_stress_that_the_held_shape_leaves_GPa": 0.6, "effective_polar_frequency_11_33_per_cm": [637, 567], "ions'_part_of_the_permittivity_33": {"linear": 5.63, "between fields of ±1 MV/cm": 5.62}, "with_the_ions_clamped": {"e33_C_per_m2": -0.46, "C33_GPa": 437}, "ions'_part_of_e33_C_per_m2": {"linear": 2.17, "between strains of ±0.5%": 2.17}}}}, "changes": {"from": "AlN, stress-free", "the wurtzite phase's static permittivity along c": {"r²SCAN+rVV10": 1.11, "r²SCAN": 1.12, "PBEsol": 1.17, "LDA": 1.16, "HSE06": 1.09, "methods_agree_on_the_sign": "yes"}, "the wurtzite phase's e33, in C/m²": {"r²SCAN+rVV10": 0.2, "r²SCAN": 0.2, "PBEsol": 0.21, "LDA": 0.23, "HSE06": 0.21, "methods_agree_on_the_sign": "yes"}, "the wurtzite phase's d33 with its plane clamped, in pm/V": {"r²SCAN+rVV10": 1.28, "r²SCAN": 1.24, "PBEsol": 1.51, "LDA": 1.51, "HSE06": 1.33, "methods_agree_on_the_sign": "yes"}, "the wurtzite phase's thickness coupling kt², in %": {"r²SCAN+rVV10": 2.1, "r²SCAN": 2.0, "PBEsol": 2.4, "LDA": 2.6, "HSE06": 2.2, "methods_agree_on_the_sign": "yes"}, "the wurtzite phase's C33, in GPa": {"r²SCAN+rVV10": -55, "r²SCAN": -56, "PBEsol": -53, "LDA": -56, "HSE06": -56, "methods_agree_on_the_sign": "yes"}}, "r²SCAN+rVV10_structure_of_the_wurtzite_phase": {"cell_A": [[9.499, 0.0, 0.0], [0.0, 10.968, 0.0], [0.0, 0.0, 10.041]], "fractional_positions": {"Al": "0.9987 0.0026 0.0002; 0.1648 0.2506 0.9989; 0.0015 0.1668 0.2507; 0.1562 0.4145 0.2460; 0.9931 0.9992 0.5008; 0.1591 0.2522 0.5000; 0.9996 0.1672 0.7495; 0.1614 0.4187 0.7550; 0.9979 0.5010 0.9999; 0.1639 0.7496 0.0007; 0.0033 0.6677 0.2503; 0.1580 0.9158 0.2448; 0.9923 0.4977 0.5016; 0.1579 0.7546 0.5005; 0.0010 0.6655 0.7500; 0.1619 0.9162 0.7576; 0.3320 0.0004 0.0026; 0.5008 0.2463 0.0070; 0.3293 0.1732 0.2465; 0.5082 0.4068 0.2485; 0.5074 0.2437 0.4941; 0.3307 0.1599 0.7550; 0.3309 0.5021 0.0107; 0.4951 0.7532 0.9940; 0.3280 0.6807 0.2477; 0.5024 0.9205 0.2439; 0.5068 0.7543 0.5080; 0.3263 0.6717 0.7535; 0.5009 0.9173 0.7567; 0.6691 0.0006 0.9993; 0.8342 0.2489 0.0000; 0.6709 0.1629 0.2497; 0.8370 0.4098 0.2512; 0.6755 0.9964 0.4996; 0.8334 0.2482 0.4995; 0.6687 0.1581 0.7484; 0.8395 0.4154 0.7518; 0.6699 0.4951 0.0027; 0.8402 0.7540 0.9965; 0.8397 0.9212 0.2497; 0.6796 0.4986 0.5053; 0.8360 0.7505 0.5071; 0.6726 0.6700 0.7523; 0.8363 0.9174 0.7512", "Y": "0.3332 0.9991 0.4905; 0.4993 0.4106 0.7480; 0.3292 0.5036 0.4779; 0.6661 0.6699 0.2447", "N": "0.0000 0.0059 0.1882; 0.1634 0.2513 0.1866; 0.9982 0.1632 0.4424; 0.1367 0.4070 0.4310; 0.0003 0.0017 0.6922; 0.1676 0.2509 0.6934; 0.9999 0.1674 0.9390; 0.1659 0.4177 0.9470; 0.9956 0.5023 0.1887; 0.1627 0.7504 0.1881; 0.9978 0.6627 0.4428; 0.1391 0.9098 0.4309; 0.9997 0.4992 0.6923; 0.1622 0.7543 0.6920; 0.0010 0.6654 0.9387; 0.1640 0.9166 0.9478; 0.3296 0.0036 0.2000; 0.5021 0.2422 0.1939; 0.3301 0.1929 0.4319; 0.5280 0.4065 0.4427; 0.3293 0.9941 0.7119; 0.4988 0.2199 0.6807; 0.3329 0.1678 0.9456; 0.4966 0.4155 0.9670; 0.3331 0.5026 0.2095; 0.4782 0.7640 0.1772; 0.3338 0.7003 0.4357; 0.5277 0.9078 0.4305; 0.3116 0.5118 0.6972; 0.4993 0.7506 0.6998; 0.3300 0.6667 0.9436; 0.5013 0.9203 0.9444; 0.6710 0.9994 0.1878; 0.8364 0.2460 0.1908; 0.6724 0.1601 0.4391; 0.8346 0.4128 0.4410; 0.6695 0.9938 0.6913; 0.8318 0.2488 0.6909; 0.6668 0.1672 0.9401; 0.8351 0.4142 0.9408; 0.6722 0.4787 0.1873; 0.8569 0.7632 0.1828; 0.6693 0.6649 0.4646; 0.8351 0.9134 0.4411; 0.6889 0.5087 0.6927; 0.8383 0.7532 0.6967; 0.6680 0.6667 0.9497; 0.8346 0.9194 0.9394"}}, "run_times": ["one phase's search with PET-MAD, and its r²SCAN+rVV10 relaxations in our DFT code (96 atoms): 152 s on 4 vCPUs (AMD EPYC).", "one phase's search with PET-MAD, and its r²SCAN+rVV10 relaxations in our DFT code (96 atoms): 111 s on 8 vCPUs (AMD EPYC).", "r²SCAN+rVV10 relaxations and responses to fields and strains, for 1 phase, in our DFT code (96 atoms): 889 s on 8 vCPUs (AMD EPYC).", "the phases relaxed again in r²SCAN, in our DFT code, with steps from PET-MAD (96 atoms): 38 s on 4 vCPUs (AMD EPYC).", "r²SCAN relaxations and responses to fields and strains, for 1 phase, in our DFT code (96 atoms): 484 s on 8 vCPUs (AMD EPYC).", "the phases relaxed again in PBEsol, in our DFT code, with steps from PET-MAD (96 atoms): 29 s on 4 vCPUs (AMD EPYC).", "PBEsol relaxations and responses to fields and strains, for 1 phase, in our DFT code (96 atoms): 318 s on 8 vCPUs (AMD EPYC).", "the phases relaxed again in LDA, in our DFT code, with steps from PET-MAD (96 atoms): 46 s on 4 vCPUs (AMD EPYC).", "LDA relaxations and responses to fields and strains, for 1 phase, in our DFT code (96 atoms): 248 s on 8 vCPUs (AMD EPYC).", "HSE06 relaxations and responses to fields and strains, for 1 phase, in our DFT code (96 atoms): 109 s on one H200."]}